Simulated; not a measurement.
{"formula": "In3Sb5O12", "space_group": "I-43m", "property": "refractive index and optical absorption", "method": {"name": "r²SCAN by independent particles, moved to HSE06's gap, without excitons, local fields, phonons or spin–orbit coupling", "program": "dft", "known_error": "In our tests on 54 crystals with direct gaps over 1.2 eV, it missed the refractive index measured below the gap by 3% on average, while Abbe numbers were about a quarter too high, and absorption near the edge was often only half the measured."}, "notes": ["If p, d or f levels of Sb form a band edge, spin–orbit coupling mixes them, which can brighten a weak or forbidden transition, though not one that parity forbids.", "The onsets share the error of HSE06's gap. In our tests on 31 oxides and halides of Zn, Cd, Ga, In, Ge, Sn or Sb, HSE06's gap was nearly always narrower than the measured one, by 0.55 eV on average.", "The remaining notes are on the crystal's structure and ground state.", "The gap in r²SCAN is typically 20 to 30% too narrow, by our tests."], "values": {"refractive_index_at_long_wavelengths": 2.18, "electronic_permittivity": 4.73, "refractive_index_at_589_nm": 2.26, "abbe_number": 18, "onset_of_direct_absorption_at_1_per_μm_eV": 3.57, "onset_above_band_gap_eV": 0.02, "onset_of_direct_absorption_at_10_per_μm_eV": 3.95, "direct_absorption_at_589_nm_per_μm": 0, "efficiency_of_an_ideal_solar_cell_0.5_μm_thick_by_direct_absorption_percent": 0.9}, "structure": {"cell": {"a": 10.582}, "sites": [["In", "12d", 0.25, 0.5, 0], ["Sb", "8c", 0.2412, 0.2412, 0.2412], ["Sb", "12e", 0.2836, 0, 0], ["O", "24g", 0.1027, 0.1027, 0.4028], ["O", "24g", 0.138, 0.138, 0.6607]], "relaxed_in": "r²SCAN", "starting_structure": "a calculated one from the Materials Project"}, "ground_state": {"method": "r²SCAN", "program": "dft", "energy_above_hull_meV_per_atom": 6, "magnetic_order": "none"}, "notes_on_the_results": {"notes": ["Every transition is moved up by 0.60 eV, which makes the least direct gap 3.56 eV, as in HSE06. That is also its band gap, to within 0.02 eV.", "The transition across r²SCAN's least direct gap, at Γ, is forbidden or nearly so: its Kane energy 2|p|²/m is under 0.01 eV. The first transition at that point whose mean Kane energy is 1 eV or more lies 0.32 eV higher.", "Up to 11 eV, the mean ε₂, smoothed by 0.1 eV, has peaks of 3.0 at 4.5 eV and 6.6 at 5.5 eV."]}, "run_times": {"this_property": ["HSE06 single point with band energies (40 atoms, 3×3×3 k-mesh, bands at 4 k-points): 68 s on 32 vCPUs (AMD EPYC).", "r²SCAN single point with independent-particle optics (40 atoms, 3×3×3 k-mesh, 310 bands, k·p interpolation between the k-points): 57 s on 4 vCPUs (AMD EPYC).", "r²SCAN single point with independent-particle optics (40 atoms, 3×3×3 k-mesh, 1 k-point for the optics, 64 empty bands): 27 s on 4 vCPUs (AMD EPYC).", "Together these used 42 vCPU-minutes."]}}